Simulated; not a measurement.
{"formula": "MoFe4Ru", "space_group": "F-43m", "property": "orbital make-up of the electronic states", "method": {"name": "r²SCAN, with Löwdin's projections of the states", "program": "our DFT code", "known_error": "In our tests on 61 crystals, our DFT code and VASP agreed within 0.05 eV on a centre and 1 point on a share nine times in ten, but another choice of orbitals often changes a share by 10 to 60% of itself, and typically moves a centre by 0.1 eV, or by 0.3 for an early metal's d and 0.7 for a metal's p."}, "notes": ["Our DFT code projects the states on free atoms' orbitals, made orthogonal by Löwdin's method, and our own script averages over energy, so counts and shares are approximate.", "A shell's centre is the mean energy of the middle 80% of its filled states, over all its element's atoms, and its marks are the means around their 10% and 90% points. Its count includes its share of the bonds, so a formally empty shell has one too.", "Energies are from the Fermi level, and states are counted down to −12 eV, or −17 for Mo 4d. A shell may have gaps between its marks, so its centre is a mean and needn't be a level. Weight in a distant band can pull a mark far out, and the centre too.", "Densities of states are of both spins, and are converged to about 5%, except beside narrow peaks and in dips. Those at the Fermi level are averaged over about 0.1 eV, so beside a steep edge they take in its tail.", "The rest of the states lies in shells that aren't named, such as most elements' outer s, or in no orbital, as between the atoms. Most metals' empty p shells aren't projected on, so their neighbours' counts and shares take in part of that weight.", "The remaining notes are on the crystal's structure and ground state.", "r²SCAN puts the magnetic metals Cr, Fe and Co too low in energy beside many of their compounds, so one that has been made can seem unstable, most of all where that element is among its competing phases.", "r²SCAN can give a metal moments that are too large, or that the real one lacks, and can choose the wrong order."], "caution": "The crystal's structure or ground state is in some doubt; see the notes after the results.", "structure": {"cell": {"a": 6.713}, "sites": [["Mo", "4a", 0, 0, 0], ["Fe", "16e", 0.625, 0.625, 0.625], ["Ru", "4c", 0.25, 0.25, 0.25]], "relaxed_in": "r²SCAN", "starting_structure": "a calculated one from the Alexandria database"}, "values": {"filled_shells": {"Mo 4d": {"electrons_per_atom": 5.3, "centre_eV": -2.78, "lower_mark_eV": -4.9, "upper_mark_eV": -0.6}, "Fe 3d": {"electrons_per_atom": 6.7, "centre_eV": -2.67, "lower_mark_eV": -4.8, "upper_mark_eV": -0.8}, "Ru 4d": {"electrons_per_atom": 7.3, "centre_eV": -2.54, "lower_mark_eV": -4.7, "upper_mark_eV": -0.7}}, "states_at_the_fermi_level_per_eV_per_atom": 1.11, "mean_states_per_eV_per_atom_in_ranges_from_the_fermi_level": {"−1.5 to 0 eV": 1.25, "−0.3 to 0 eV": 1.14, "0 to 0.3 eV": 0.98, "0 to 1.5 eV": 0.86}, "shares_at_the_fermi_level_percent": {"Fe 3d": 55, "Mo 4d": 19, "Ru 4d": 19, "the rest": 6}, "states_at_the_fermi_level_per_eV_per_atom_of_its_element": {"Mo 4d": 1.3, "Fe 3d": 0.92, "Ru 4d": 1.29}}, "ground_state": {"method": "r²SCAN", "program": "our DFT code", "energy_above_hull_meV_per_atom": 150, "magnetic_order": "ferrimagnetic"}, "notes_on_the_results": {"notes": ["Within 1.5 eV of the Fermi level the density of states, per eV and atom and averaged over about 0.1 eV, is highest (2.13) at −1.45 eV. Within 1.5 eV of the Fermi level it is lowest (0.58) at −0.80 eV.", "The remaining notes are on the crystal's structure and ground state.", "The ground state leaves out spin–orbit coupling, which is strong on Ru, and can change or remove the moments, and with them the order and any gap."]}, "run_times": {"this_property": ["Our DFT code, r²SCAN single point with density of states (6 atoms, 9×9×9 k-mesh, 17×17×17 k-mesh for the density of states, spin-polarised): 80 s on 4 vCPUs (AMD EPYC)."]}}